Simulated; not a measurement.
{"formula": "Li2PdIn", "space_group": "F-43m", "property": "optical response and colour of a metal", "method": {"name": "r²SCAN", "program": "dft", "known_error": "In our tests on 21 metals, its reflectance near 633 nm missed the measured one by 4 percentage points in the median, but by 19 to 28 in copper, TiN and AuAl₂, and in an earlier test by 38 in VN."}, "notes": ["The spectrum is that of independent particles, without local fields or spin–orbit coupling. The free electrons' damping isn't calculated, but taken as 0.1 eV. The transitions between bands are smeared by 0.1 eV, and their lifetimes, which would smooth peaks and dips, are left out.", "A reflectance is a flat surface's at normal incidence, and the colour is that of its mirror reflection in daylight. They and ε are means over polarisations. The film is free-standing and has that mean ε, and the sunlight is AM1.5G. The sphere is far smaller than the wavelength, and a value for a range is a mean over photon energy.", "The lowest plasmon is taken as the first energy at which ε₁ rises through zero with an ε₂ under 2, or under 5 if that zero is sharp. The strongest peak of energy loss can lie far higher."], "values": {"unscreened_plasma_energy_of_free_electrons_eV": 7.34, "lowest_plasmon_eV": 6.99, "interband_onset_eV": null, "reflectance_percent": {"450 nm": 50, "550 nm": 83, "633 nm": 88, "650 nm": 89}, "permittivity_at_633_nm": {"ε1": -13, "ε2": 3.4}, "interband_ε2": {"0.5 eV": 45, "0.75 eV": 35, "1 eV": 22, "1.25 eV": 9.2, "1.5 eV": 4.4, "2 eV": 2.6, "3 eV": 4.2, "5 eV": 6.1}, "plasmonic_quality_−ε1/ε2_at_633_nm": 3.9, "colour_CIELAB": {"L*": 92, "a*": -4, "b*": 24, "C*": 25}, "sunlight_absorbed_by_an_opaque_piece_percent": 18, "daylight_through_a_10_nm_film_percent": 60, "absorption_of_a_small_sphere_in_water_um2_per_um3": {"400 to 700 nm": 45, "700 to 1350 nm": 1.4}, "mean_interband_ε2_from_800_to_2500_nm": 23}, "structure": {"cell": {"a": 6.356}, "sites": [["Li", "4a", 0, 0, 0], ["Li", "4c", 0.25, 0.25, 0.25], ["Pd", "4b", 0.5, 0.5, 0.5], ["In", "4d", 0.75, 0.75, 0.75]], "relaxed_in": "r²SCAN", "starting_structure": "a calculated one from the Materials Project"}, "ground_state": {"method": "r²SCAN", "program": "dft", "energy_above_hull_meV_per_atom": 0, "magnetic_order": "none"}, "notes_on_the_results": {"notes": ["The mean ε₁ first rises through zero at 4.08 eV, but with an ε₂ of 3.3 that is too damped to count as a plasmon. With such a loss a zero counts only if its width is under a fifth of its energy, and this one's width is 1.48 eV. The lowest zero that is sharp, or has little loss, is the plasmon at 6.99 eV.", "Up to 8 eV, the mean ε₂ of the transitions between bands has local peaks of 50 at 0.6 eV, 4.3 at 2.9 eV and 6.9 at 4.8 eV. It is already over 1 at 0.3 eV, the lowest energy that is looked at, so no onset is given. A clear window, in which it stays under 1 just above the plasmon, is looked for only where the plasmon lies under 5 eV.", "Between 0.5 and 5 eV, a small sphere of it in water absorbs with its most prominent peak at 2.56 eV, where its cross-section for each volume is 86 μm² per μm³ and ε is −4.1 + 3.1i. The sphere's plasmon needs ε₁ near −3.5 and a small ε₂."]}, "run_times": {"this_property": ["r²SCAN single point with independent-particle optics (4 atoms, 1,024 k-points, 25 empty bands): 24 s on 4 vCPUs (AMD EPYC)."]}}